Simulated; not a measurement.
{"formula": "C8H10K4O13", "space_group": "C2", "property": "Seebeck coefficient against doping and temperature", "of": {"carriers": "electrons"}, "method": {"name": "Boltzmann equation at a constant relaxation time, on HSE06's bands with spin–orbit coupling, as our own script fitted them to its levels and r²SCAN's", "program": "The DFT code and BoltzTraP2 26.3.1", "known_error": "In our only tests with gaps over 1 eV in r²SCAN, on three oxides and TiCoSb, whose gaps reach 2.2 eV, it fell short of all 14 measured coefficients, typically by a third. Our checks add no k-points between the lines that a note describes, so a value can occasionally be off by several times what they show, above all where many bands cross near an edge, as in a supercell."}, "notes": ["Each mass is that of one parabolic band with as many electrons and the same conductivity or Seebeck coefficient.", "The values without an axis are for grains of all orientations side by side. In so low a symmetry the axes are the conductivity's principal ones, which are found anew at each doping and temperature.", "While one sign of carrier conducts, the coefficient depends on how the relaxation time changes with energy, and not on its length. The second set of values has scattering in proportion to the density of states, which in doped crystals missed measurements by more, nearly always falling short, and sometimes had the wrong sign.", "The highest power factor is sought among the dopings of 10¹⁷ to 10²¹ per cm³ that give the coefficient the carriers' own sign, and leave the Fermi level within 0.5 eV of the gap.", "Doping only moves the Fermi level in the static crystal's bands, which is crude at 10²¹ per cm³. Phonon drag and polarons are left out, and whether the crystal can be so doped or so heated isn't calculated.", "The remaining notes are on the crystal's structure and ground state.", "The gap in r²SCAN+rVV10 is typically 20 to 30% too narrow, by our tests."], "caution": "Some of these results are doubtful; see the notes after them.", "values": {"net_doping_per_cm3": [1e+18, 1e+19, 1e+20, 1e+21], "seebeck_coefficient_microvolt_per_K": {"300 K": [-699, -501, -304, -113], "600 K": [-756, -557, -359, -160], "900 K": [-780, -582, -383, -182]}, "seebeck_coefficient_with_scattering_by_density_of_states_microvolt_per_K": {"300 K": [-655, -457, -261, -88], "600 K": [-740, -542, -344, -155], "900 K": [-809, -611, -414, -228]}, "seebeck_coefficient_by_axis_microvolt_per_K": {"best conducting": {"300 K": [-681, -482, -285, -95], "600 K": [-745, -546, -348, -152], "900 K": [-774, -576, -377, -178]}, "second": {"300 K": [-741, -542, -344, -141], "600 K": [-775, -577, -378, -174], "900 K": [-792, -593, -395, -192]}, "third": {"300 K": [-686, -488, -291, -102], "600 K": [-742, -544, -345, -145], "900 K": [-769, -570, -372, -170]}}, "conductivity_over_relaxation_time_1e18_per_ohm_m_s": {"300 K": [0.0034, 0.034, 0.33, 2.6], "600 K": [0.0021, 0.021, 0.2, 1.7], "900 K": [0.0015, 0.015, 0.15, 1.3]}, "conductivity_over_relaxation_time_by_axis_1e18_per_ohm_m_s": {"best conducting": {"300 K": [0.0053, 0.052, 0.5, 3.5], "600 K": [0.0028, 0.028, 0.28, 2.3], "900 K": [0.002, 0.02, 0.19, 1.7]}, "second": {"300 K": [0.003, 0.03, 0.3, 2.9], "600 K": [0.0023, 0.023, 0.23, 2.1], "900 K": [0.0018, 0.018, 0.18, 1.6]}, "third": {"300 K": [0.002, 0.02, 0.19, 1.4], "600 K": [0.0011, 0.011, 0.11, 0.88], "900 K": [0.00075, 0.0074, 0.073, 0.63]}}, "fermi_level_above_the_conduction_band_bottom_eV": {"300 K": [-0.16, -0.1, -0.04, 0.04], "600 K": [-0.37, -0.25, -0.13, 0.0], "900 K": [-0.59, -0.42, -0.24, -0.04]}, "conductivity_mass_in_electron_masses": {"300 K": [8.3, 8.3, 8.5, 11], "600 K": [14, 14, 14, 16], "900 K": [19, 19, 19, 21]}, "seebeck_mass_in_electron_masses": {"300 K": [4.9, 4.9, 4.9, 4.2], "600 K": [3.8, 3.8, 3.8, 3.3], "900 K": [3.1, 3.1, 3.0, 2.7]}, "highest_power_factor_over_relaxation_time_1e10_W_per_m_K2_s": {"300 K": 4.2, "600 K": 4.7, "900 K": 4.4}, "doping_at_that_power_factor_per_cm3": {"300 K": 4e+20, "600 K": 7e+20, "900 K": 9e+20}, "seebeck_coefficient_at_that_power_factor_microvolt_per_K": {"300 K": -188, "600 K": -196, "900 K": -196}, "gap_of_these_bands_eV": 6.32}, "structure": {"cell": {"a": 15.364, "b": 4.975, "c": 12.489, "beta": 127.84}, "sites": [["K", "4c", 0.1203, 0, 0.3873], ["K", "4c", 0.16, 0.4742, 0.1581], ["H", "4c", 0.0266, 0.9735, 0.9642], ["H", "4c", 0.0163, 0.4726, 0.599], ["H", "4c", 0.1123, 0.9523, 0.6303], ["H", "4c", 0.1424, 0.2594, 0.8114], ["H", "4c", 0.2048, 0.947, 0.0246], ["C", "4c", 0.0582, 0.5706, 0.8336], ["C", "4c", 0.0948, 0.5778, 0.669], ["C", "4c", 0.1417, 0.4799, 0.8114], ["C", "4c", 0.1687, 0.5019, 0.6299], ["O", "2a", 0, 0.0955, 0], ["O", "4c", 0.0379, 0.4811, 0.2478], ["O", "4c", 0.0762, 0.8583, 0.6625], ["O", "4c", 0.0896, 0.7352, 0.9283], ["O", "4c", 0.1816, 0.2556, 0.6205], ["O", "4c", 0.2108, 0.6902, 0.6089], ["O", "4c", 0.2485, 0.5857, 0.9072]], "relaxed_in": "r²SCAN+rVV10", "starting_structure": "a measured one from the Crystallography Open Database"}, "ground_state": {"method": "r²SCAN+rVV10", "program": "dft", "energy_above_hull_meV_per_atom": 124, "magnetic_order": "none"}, "notes_on_the_results": {"notes": ["The electrons are so heavy that they may hop rather than move in bands, which the calculation assumes.", "The bands are r²SCAN's, corrected by a fit to HSE06's own levels at 41 k-points. Near the edges the fit misses a point that is left out of it by about 1 meV, on average.", "The bands have a gap of 6.32 eV, against a gap of 5.02 eV in r²SCAN with spin–orbit coupling.", "Within 0.3 eV of their bottom, the conduction bands have minima at the zone-boundary point k = (0, 0, 0.5) (one valley) and at the zone-boundary point k = (1, 0, 0) (one valley, 0.09 eV higher). Here k is in the reciprocal axes of the conventional cell. Valleys with a barrier of under 15 meV between them count as one. Where two bands cross, the interpolation can make the crossing look like a valley.", "The sums count the calculated bands' states within 1.2 eV of the band edges, with BoltzTraP2's limit on the Fermi function's argument (fd._FD_XMAX) set to 60. For the second set, our script finds the mean squared velocity at each energy in bins of 0.005 meV, on up to eight randomly shifted k-meshes.", "BoltzTraP2 interpolated the bands from 490 k-points that symmetry leaves distinct, and misses further points near the edges by about 1 meV. The crystal's lattice planes lie up to 9.9 Å apart, so each k-point near a band edge was put on a line of 16 across the zone, at right angles to those planes. As a check, the sums were repeated with lines of half as many, and with a Fourier series that is smoother from one line to the next, each time with other random shifts. That changes the given tables of Seebeck coefficients and conductivities by 1% or less, with a coefficient's size taken as at least 86 μV/K and at most 500."]}, "run_times": {"this_property": ["r²SCAN single point (35 atoms, 30 k-points): 21 s on 4 vCPUs (AMD EPYC).", "r²SCAN single point (35 atoms, 108 k-points): 15 s on 16 vCPUs (AMD EPYC).", "r²SCAN single point with band energies, 2 runs (35 atoms, 30 k-points): 19 s (bands at 36 k-points) and 24 s (bands at 82 k-points) on 16 vCPUs (AMD EPYC).", "r²SCAN+SOC single point with band energies, 4 runs (35 atoms, 30 k-points): from 16 s (bands at 4 k-points) to 61 s (bands at 43 k-points) on 16 vCPUs (AMD EPYC), summing to 2.2 min.", "Gaussian-process model of a hybrid's correction to the bands, 3 runs: 1 to 2 s each on 4 vCPUs (AMD EPYC), summing to 4 s.", "HSE06+SOC single point with band energies, 5 runs (35 atoms, 24 k-points, bands at 6 k-points, light settings): 2.9 to 4.8 min each on 32 vCPUs (Intel Xeon), summing to 18 min.", "r²SCAN+SOC single point with band energies, 5 runs (35 atoms, 30 k-points): from 2.8 min to 7.5 min (both of those: bands at 92 k-points) on 16 vCPUs (Intel Xeon), summing to 22 min.", "BoltzTraP2, band interpolation and Boltzmann transport, 3 runs (35 atoms, 30 bands): from 50 s to 64 s (both of those: 490 irreducible k-points) on 4 vCPUs (AMD EPYC), summing to 2.8 min.", "BoltzTraP2, band interpolation and search for valleys (35 atoms, 30 bands, 35 irreducible k-points): 6 s on 4 vCPUs (AMD EPYC).", "Together these used 16 vCPU-hours."]}}